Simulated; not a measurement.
{"formula": "CsEuMgS3", "space_group": "Cmcm", "property": "relaxed structure and formation energy", "method": {"name": "r²SCAN+rVV10", "program": "dft"}, "notes": ["A learned potential took the relaxation's first steps, and DFT finished it. No distortion of lower symmetry was looked for, except any that an order of spins or orbitals brings, so the crystal may be unstable against one.", "The hull is built from a list of measured and predicted phases of these elements, in the same method. Most of those were relaxed by a learned potential and then loosely by DFT, which in a few left the potential's cell as it was.", "A label such as S1 counts that element's sites, in the structure's order.", "Our list of phases has no other structure of this formula, so none was compared.", "r²SCAN can make the volume of a compound of divalent Eu 5% too small. It also binds trivalent Eu too weakly, by about 0.6 eV for each Eu atom beyond its usual error, in our test against measurement."], "caution": "Some of these results are doubtful; see the notes after them.", "values": {"formation_energy_eV_per_atom": -1.773, "energy_above_hull_meV_per_atom": 63, "cohesive_energy_eV_per_atom": 4.14, "band_gap_eV": 0.0, "states_at_fermi_level_per_eV_per_atom": 0.32, "unenhanced_sommerfeld_coefficient_mJ_per_K2_per_mol_of_atoms": 0.74, "density_g_per_cm3": 3.86, "volume_Å3_per_atom": 29.08, "magnetic_order": "ferromagnetic", "kind_of_order_is_decided_in_this_method": false, "net_moment_μB_per_formula_unit": 6.0, "dimensions_of_bonding": 3, "is_polar": false, "nearest_neighbours_Å": {"Mg–S": 2.41, "Eu–S": 2.81, "Cs–S": 3.53}, "neighbours": {"Cs": "8 S (2 at 3.53, 4 at 3.70 and 2 at 3.88 Å)", "Eu": "6 S (4 at 2.81 and 2 at 2.86 Å) [EuS₆ octahedron, angles 83 to 97°]", "Mg": "4 S (2 at 2.41 and 2 at 2.47 Å) [MgS₄ tetrahedron, angles 105 to 121°]", "S1": "2 Mg at 2.47 Å (117° apart), 2 Eu at 2.86 Å and 2 Cs at 3.53 Å", "S2": "1 Mg at 2.41 Å, 2 Eu at 2.81 Å and 3 Cs (2 at 3.70 and 1 at 3.88 Å)"}, "shortest_distances_of_other_pairs_Å": {"Eu–Mg": 3.52, "Cs–Mg": 3.97}, "lowest_mixture_of_other_formulas": [{"formula": "CsEu3S4", "space_group": "P6_3/mmc", "share_of_atoms": 0.444, "formation_energy_eV_per_atom": -2.251, "structure_is_by_analogy": true}, {"formula": "Cs2Mg3S4", "space_group": "Ibam", "share_of_atoms": 0.25, "formation_energy_eV_per_atom": -1.639, "structure_is_by_analogy": true}, {"formula": "MgS", "space_group": "Fm-3m", "share_of_atoms": 0.167, "formation_energy_eV_per_atom": -1.699, "structure_is_from": "the Materials Project"}, {"formula": "Cs2S3", "space_group": "Cmc2_1", "share_of_atoms": 0.139, "formation_energy_eV_per_atom": -1.021, "structure_is_from": "the Materials Project"}], "energy_above_that_mixture_meV_per_atom": 63}, "structure": {"cell": {"a": 4.212, "b": 15.012, "c": 11.037}, "sites": [["Cs", "4c", 0, 0.2614, 0.25], ["Eu", "4a", 0, 0, 0], ["Mg", "4c", 0, 0.5369, 0.25], ["S", "4c", 0, 0.9505, 0.25], ["S", "8f", 0, 0.3844, 0.5594]], "relaxed_in": "r²SCAN+rVV10", "before_relaxation": {"source": "a calculated one from the Alexandria database", "space_group": "Cmcm", "cell": {"a": 4.257, "b": 15.468, "c": 11.194}, "sites": [["Cs", "4c", 0, 0.26, 0.25], ["Eu", "4a", 0, 0, 0], ["Mg", "4c", 0, 0.5324, 0.25], ["S", "4c", 0, 0.9482, 0.25], ["S", "8f", 0, 0.3877, 0.5628]]}}, "notes_on_the_results": {"notes": ["The states at the Fermi level are averaged over about 0.1 eV. Its bands overlap so little that this average may be what gives it most of them, so they and the Sommerfeld coefficient are only rough.", "Another state ties with parallel spins, which are shown by convention.", "Through its 6 S, Eu shares edges with 2 Eu and 4 Mg, and corners with 2 Eu (Eu–S–Eu 150°). Through its 4 S, Mg shares edges with 4 Eu, and corners with 2 Mg (Mg–S–Mg 117°). That count leaves out Cs.", "The formation energy is relative to bcc Cs, distorted bcc Eu (antiferromagnetic in r²SCAN+rVV10), hcp Mg and orthorhombic S₈.", "Its Eu has a moment of about 6 μB, which marks it as trivalent, or nearly so. The real trivalent ion has no moment in its ground state, since its orbital moment, which is left out here, cancels its spin. r²SCAN+rVV10 also puts its one empty majority-spin 4f level at or just above the Fermi level, which closes any real gap or makes it far too narrow.", "The magnetic order is undecided, since the lowest states are too close to rank with confidence.", "It has no gap, as the valence and conduction bands overlap, by at least 0.15 eV. r²SCAN puts europium's filled 4f states too high, which often closes a gap, and then makes its magnetic order unreliable. In that functional the crystal's electrons nearly fill whole bands, so the real one may well be a semiconductor.", "r²SCAN+rVV10 can choose the wrong magnetic order in a metal."], "on_the_method": {"known_error": "On compounds with a large volume per atom in our tests, it missed measured formation enthalpies by 0.06 eV per atom and volumes by 1.7% on average. Its competing phases and elements may have used any of our builds. Put on one zero, their energies agreed within 0.13 meV per atom in nine of ten, but about one magnetic run in fifty ended in another state."}}, "run_times": {"relaxation_and_ground_state": ["The learned potential PET-OMat, first guess at the structure, which DFT may not use (12 atoms): 10 s on 4 vCPUs (AMD EPYC).", "r²SCAN+rVV10 single point (12 atoms, 24 k-points, spin-polarised): 17 s on 4 vCPUs (Intel Xeon).", "r²SCAN+rVV10 single point, 13 runs (spin-polarised): from 6 s (12 atoms, 160 k-points, light settings) to 55 s (24 atoms, 90 k-points, light settings) on 16 vCPUs, summing to 5.3 min.", "r²SCAN+rVV10 relaxation (12 atoms, 120 k-points, spin-polarised, 6 steps): 32 s on 16 vCPUs (Intel Xeon).", "r²SCAN+rVV10 single point with band energies, 2 runs (12 atoms, 288 k-points, spin-polarised): 18 s (bands at 26 k-points) and 27 s (bands at 150 k-points) on 16 vCPUs.", "Together these used 1.8 vCPU-hours."]}}